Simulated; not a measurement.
{"formula": "Sr2AuBi", "space_group": "Fm-3m", "property": "spin–orbit splittings at the band edges", "method": {"name": "r²SCAN with spin–orbit coupling", "program": "dft", "known_error": "In our tests on 11 semiconductors with no atom heavier than tellurium, r²SCAN's split-off energies were typically 5% under the measured ones (in Carrier and Wei, arXiv:cond-mat/0403409), while its gaps are usually too narrow, and its spin splittings have had only one test against measurement (Sakano et al., arXiv:1205.3005)."}, "notes": ["The bands, and so the gap, were made self-consistent with spin–orbit coupling, with no atom moved.", "The crystal has an inversion, which with time reversal keeps every level twofold, so no band's spins are split.", "The remaining notes are on the crystal's structure and ground state.", "Without spin–orbit coupling, the gap in r²SCAN+rVV10 of a compound of Pb, Bi or Po can be far wider than the real one, as it is in PbTe and Bi₂Te₃.", "With spin–orbit coupling a gap in r²SCAN+rVV10 is usually too narrow, so it needn't be nearer the real one than the gap without."], "values": {"r²SCAN_gap_without_the_coupling_eV": 0.64, "r²SCAN_gap_with_the_coupling_eV": 0.44, "valence_top_at": "L", "conduction_bottom_at": "L", "valence_spin_splitting_meV": 0, "valence_spin_splitting_coefficient_α_eV_Å": 0, "conduction_spin_splitting_meV": 0, "conduction_spin_splitting_coefficient_α_eV_Å": 0}, "structure": {"cell": {"a": 7.91}, "sites": [["Sr", "8c", 0.25, 0.25, 0.25], ["Au", "4a", 0, 0, 0], ["Bi", "4b", 0.5, 0.5, 0.5]], "relaxed_in": "r²SCAN+rVV10", "starting_structure": "a calculated one from the Materials Project"}, "ground_state": {"method": "r²SCAN+rVV10", "program": "dft", "energy_above_hull_meV_per_atom": 39, "magnetic_order": "none"}, "notes_on_the_results": {"notes": ["Without the coupling, the valence edge at L has three levels within 1.09 eV. With it, the second pair of levels there lies 782 meV lower than the first, and the third 1.85 eV lower. The closest fit to one threefold level has a split-off energy of 1.24 eV. That doesn't count as a value, since levels so far apart may be unrelated, and fit by chance.", "Without the coupling, the conduction edge isn't a threefold level that lies clear of the other bands, so it gets no split-off energy."]}, "run_times": {"this_property": ["r²SCAN single point, 2 runs (4 atoms): 2 s (7×7×7 k-mesh) and 3 s (4×4×4 k-mesh) on 4 vCPUs (Intel Xeon 6975P-C).", "r²SCAN single point with band energies, 5 runs (4 atoms, 6×6×6 k-mesh): from 4 s (bands at 32 k-points) to 7 s (bands at 30 k-points) on 4 vCPUs (Intel Xeon), summing to 28 s.", "r²SCAN+SOC single point with band energies (4 atoms, 5×5×5 k-mesh, with a search for the band edges over many further k-points): 8 s on 16 vCPUs (AMD EPYC).", "Together these used 4.3 vCPU-minutes."]}}